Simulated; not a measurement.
{"formula": "SrPt2CuGa", "space_group": "I-4m2", "property": "optical response and colour of a metal", "method": {"name": "r²SCAN", "program": "our DFT code", "known_error": "In our tests on 21 metals, its reflectance near 633 nm missed the measured one by 4 percentage points in the median, but by 19 to 28 in copper, TiN and AuAl₂, and in an earlier test by 38 in VN."}, "notes": ["The spectrum is that of independent particles, without local fields or spin–orbit coupling. The free electrons' damping isn't calculated, but taken as 0.1 eV. The transitions between bands are smeared by 0.1 eV, and their lifetimes, which would smooth peaks and dips, are left out.", "A reflectance is a flat surface's at normal incidence, and the colour is that of its mirror reflection in daylight. They and ε are means over polarisations. The film is free-standing and has that mean ε, and the sunlight is AM1.5G. The sphere is far smaller than the wavelength, and a value for a range is a mean over photon energy.", "r²SCAN puts the filled d bands of Cu too high, so any transitions from them begin too low, in a true metal by some tenths of an eV.", "The lowest plasmon is taken as the first energy at which ε₁ rises through zero with an ε₂ under 2, or under 5 if that zero is sharp. The strongest peak of energy loss can lie far higher. Over 8 eV ε₁ often grazes zero, so the plasmon can be many eV wide, and another zero could have counted. Its energy hasn't been tested against measurement."], "structure": {"cell": {"a": 4.212, "c": 10.918}, "sites": [["Sr", "2a", 0, 0, 0], ["Pt", "4e", 0, 0, 0.3796], ["Cu", "2c", 0, 0.5, 0.25], ["Ga", "2d", 0, 0.5, 0.75]], "relaxed_in": "r²SCAN", "starting_structure": "a calculated one from the Alexandria database"}, "values": {"unscreened_plasma_energy_of_free_electrons_eV": 4.39, "least_unscreened_plasma_energy_over_polarisations_eV": 3.55, "polarisation_of_plasmon_and_onset": "across c", "lowest_plasmon_eV": 12.75, "interband_onset_eV": null, "reflectance_percent": {"450 nm": 50, "550 nm": 50, "633 nm": 50, "650 nm": 50}, "permittivity_at_633_nm": {"ε1": -0.08, "ε2": 16}, "interband_ε2": {"0.5 eV": 102, "0.75 eV": 40, "1 eV": 19, "1.25 eV": 14, "1.5 eV": 13, "2 eV": 15, "3 eV": 12, "5 eV": 4.9}, "plasmonic_quality_−ε1/ε2_at_633_nm": 0.01, "colour_CIELAB": {"L*": 76, "a*": 0, "b*": -1, "C*": 1}, "sunlight_absorbed_by_an_opaque_piece_percent": 42, "daylight_through_a_10_nm_film_percent": 29, "width_of_hyperbolic_range_eV": 0.0, "absorption_of_a_small_sphere_in_water_um2_per_um3": {"400 to 700 nm": 18, "700 to 1350 nm": 8.3}, "mean_interband_ε2_from_800_to_2500_nm": 30}, "ground_state": {"method": "r²SCAN", "program": "our DFT code", "energy_above_hull_meV_per_atom": 81, "magnetic_order": "none"}, "repeats": [{"of": "a metal's optical spectrum", "report": ["Where the record gives no value, any figure that this repeat has for it isn't a value either.", "Optical spectrum by independent particles, in VASP with r²SCAN, on the structure that r²SCAN relaxed in our DFT code, without local fields or spin–orbit coupling. It takes from our DFT code what the highest bands add to ε₁. The free electrons' damping isn't calculated, but taken as 0.1 eV. VASP smears the transitions by 0.21 eV, against 0.1 in our DFT code, so more of the lowest ones' absorption can show at 0.5 eV.", "The free electrons' plasma energy is 4.44 eV (4.7 across c and 3.7 along c). The plasmon is given for light polarised across c, where the crystal conducts best. That polarisation's ε₁ first rises through zero at 1.58 eV, but with an ε₂ of 13 that is too damped to count as a plasmon. The lowest zero that is sharp, or has little loss, is the plasmon at 12.78 eV.", "The transitions between bands give a mean ε₂ of 79 at 0.5 eV, 22 at 1 eV, 15 at 2 eV, 11 at 3 eV and 5.0 at 5 eV. For light polarised across c, their ε₂ is already over 1 at 0.3 eV, the lowest energy that is looked at, so no onset is given. A clear window, in which it stays under 1 just above the plasmon, is looked for only where the plasmon lies under 5 eV.", "At 633 nm (1.96 eV) the mean ε is 0.17 + 16i, which carries no surface plasmon at this wavelength, so that the quality −ε₁/ε₂ counts as 0, and a flat surface reflects 49%, as a mean over polarisations. By axis, ε is 1.6 + 15i across c and −2.6 + 17i along c. By axis it reflects 47% across c and 54% along c, a contrast of 7 points.", "It reflects 50% at 450 nm, 50% at 550 nm and 49% at 650 nm. In daylight that is a lightness L* of 76, with a* = 0 (red is positive and green negative) and b* = −1 (yellow is positive and blue negative), for a chroma of 1.", "An opaque piece absorbs 42% of sunlight (AM1.5G), and a free film 10 nm thick, with its ε averaged over directions, would pass 29% of daylight.", "A sphere of it in water, far smaller than the wavelength, has a cross-section for absorption, in μm² for each μm³, of 18 from 400 to 700 nm and 8.1 from 700 to 1350 nm, as means over photon energy. It has no strong, clear peak between 0.5 and 5 eV, but rises to 96 by 5 eV. The sphere's plasmon needs ε₁ near −3.5 and a small ε₂.", "From 800 to 2500 nm the transitions between bands give a mean ε₂ of 31. Within that range their ε₂ is 79 at 0.5 eV, 44 at 0.75 eV, 22 at 1 eV, 15 at 1.25 eV and 14 at 1.5 eV.", "From 1.59 eV to 2.49 eV, ε₁ is negative for one polarisation and positive for another, and that is the widest of several such stretches. But to count as hyperbolic it has to be larger in size than ε₂ in both, and no such range is 0.05 eV wide. Within that stretch it comes nearest at 1.82 eV, where ε is 1.8 + 15i across c and −3.4 + 17i along c.", "These values are from the mean of the spectra on several k-meshes, whose plasma energies are 4.4, 4.4 and 4.4 eV."]}], "notes_on_the_results": {"notes": ["The free electrons' plasma energy is 4.39 eV (4.8 across c and 3.6 along c). The plasmon is given for light polarised across c, where the crystal conducts best. That polarisation's ε₁ first rises through zero at 1.56 eV, but with an ε₂ of 12 that is too damped to count as a plasmon. The lowest zero that is sharp, or has little loss, is the plasmon at 12.75 eV.", "Up to 8 eV, the mean ε₂ of the transitions between bands has a local peak of 117 at 0.4 eV. For light polarised across c, the ε₂ of the transitions between bands is already over 1 at 0.3 eV, the lowest energy that is looked at, so no onset is given. A clear window, in which it stays under 1 just above the plasmon, is looked for only where the plasmon lies under 5 eV.", "At 633 nm, by axis, ε is 1.1 + 16i across c and −2.4 + 17i along c. Depending on the polarisation, it reflects 49% across c and 54% along c, a contrast of 5 points.", "The absorption of a small sphere of it in water has no strong, clear peak between 0.5 and 5 eV, but rises to 98 μm² per μm³ by 5 eV. The sphere's plasmon needs ε₁ near −3.5 and a small ε₂.", "From 1.57 eV to 2.43 eV, ε₁ is negative for one polarisation and positive for another, and that is the widest of several such stretches. But to count as hyperbolic it has to be larger in size than ε₂ in both, and no such range is 0.05 eV wide. Within that stretch it comes nearest at 1.80 eV, where ε is 3.2 + 15i across c and −3.4 + 17i along c."]}, "run_times": {"this_property": ["Our DFT code, r²SCAN single point with independent-particle optics (5 atoms, 600 k-points, 85 bands, k·p interpolation between the k-points): 84 s on 4 vCPUs (Intel Xeon)."]}}